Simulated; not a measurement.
{"formula": "LaZnAl", "space_group": "C2/m", "property": "relaxed structure and formation energy", "method": {"name": "r²SCAN", "program": "dft", "known_error": "On alloys and other crystals with few anions or none in our tests, it missed measured formation enthalpies by 0.05 eV per atom and volumes by 1.5% on average. Its competing phases and elements may have used any of our builds. Put on one zero, their energies agreed within 0.13 meV per atom in nine of ten, but about one magnetic run in fifty ended in another state."}, "notes": ["A learned potential took the relaxation's first steps, and DFT finished it. No distortion of lower symmetry was looked for, except any that an order of spins or orbitals brings, so the crystal may be unstable against one.", "The hull is built from a list of measured and predicted phases of these elements, in the same method. Most of those were relaxed by a learned potential and then loosely by DFT, which in a few left the potential's cell as it was.", "The states at the Fermi level are averaged over about 0.1 eV.", "The formation energy is relative to double hcp La, hcp Zn and fcc Al."], "values": {"formation_energy_eV_per_atom": -0.479, "energy_above_hull_meV_per_atom": 2, "cohesive_energy_eV_per_atom": 3.48, "band_gap_eV": 0.0, "states_at_fermi_level_per_eV_per_atom": 0.36, "unenhanced_sommerfeld_coefficient_mJ_per_K2_per_mol_of_atoms": 0.84, "density_g_per_cm3": 5.55, "volume_Å3_per_atom": 23.08, "magnetic_order": "none", "dimensions_of_bonding": 3, "is_polar": false, "nearest_neighbours_Å": {"Al–Al": 2.64, "Zn–Al": 2.69, "La–Zn": 3.14}, "neighbours": {"La": "6 Zn at 3.14 to 3.49 Å, 6 Al at 3.20 to 3.47 Å and 4 La (1 at 3.85, 2 at 3.96 and 1 at 3.98 Å)", "Zn": "3 Al (2 at 2.69 and 1 at 2.91 Å), 1 Zn at 2.72 Å and 6 La at 3.14 to 3.49 Å", "Al": "1 Al at 2.64 Å, 3 Zn (2 at 2.69 and 1 at 2.91 Å) and 6 La at 3.20 to 3.47 Å"}, "lowest_mixture_of_other_formulas": [{"formula": "La6Zn7Al5", "space_group": "Cm", "share_of_atoms": 0.857, "formation_energy_eV_per_atom": -0.471, "structure_is_from": "our own calculations"}, {"formula": "LaAl2", "space_group": "Fd-3m", "share_of_atoms": 0.143, "formation_energy_eV_per_atom": -0.541, "structure_is_from": "the Materials Project"}], "energy_above_that_mixture_meV_per_atom": 2}, "structure": {"cell": {"a": 10.734, "b": 4.664, "c": 7.688, "beta": 133.99}, "sites": [["La", "4i", 0.2472, 0, 0.2055], ["Zn", "4i", 0.4377, 0, 0.774], ["Al", "4i", 0.0607, 0, 0.3984]], "relaxed_in": "r²SCAN", "before_relaxation": {"source": "a calculated one from the Materials Project", "space_group": "C2/m", "cell": {"a": 10.731, "b": 4.665, "c": 7.674, "beta": 133.95}, "sites": [["La", "4i", 0.2472, 0, 0.2051], ["Zn", "4i", 0.4379, 0, 0.7741], ["Al", "4i", 0.0616, 0, 0.3997]]}}, "notes_on_the_results": {"notes": ["An estimate puts this formula's other structure higher. It rests on a stored DFT result in the DFT code's r²SCAN+rVV10, shifted by a fit to the scale of the DFT code's r²SCAN. Only the shift depends on a structure that a learned potential relaxed.", "No lower state came from starting with parallel or opposed spins."]}, "run_times": {"relaxation_and_ground_state": ["The learned potential PET-MAD, first guess at the structure, which DFT may not use (6 atoms): 14 s on 4 vCPUs (AMD EPYC).", "r²SCAN single point, 10 runs: from 10 s (6 atoms, 60 k-points, spin-polarised) to 31 s (6 atoms, 256 k-points, spin-polarised, light settings) on 4 vCPUs, summing to 3.3 min.", "r²SCAN single point (12 atoms, 128 k-points, spin-polarised, light settings): 7 s on 16 vCPUs (AMD EPYC).", "r²SCAN relaxation (6 atoms, 256 k-points, 6 steps): 27 s on 4 vCPUs (Intel Xeon Platinum 8259CL).", "r²SCAN single point with band energies (6 atoms, 320 k-points, bands at 390 k-points): 25 s on 4 vCPUs (Intel Xeon 6975P-C).", "Together these used 19 vCPU-minutes."]}}